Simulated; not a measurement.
{"material": "Ni₃Sn₄ on ZnO(000-1)", "family": "contacts to zinc oxide and gallium oxide", "design": {"semiconductor": "ZnO", "face": "(000-1)", "contact": "Ni3Sn4"}, "name": "Ni₃Sn₄ on ZnO(000-1)", "semiconductor": "ZnO", "semiconductor_face": "(000-1)", "contact": "Ni3Sn4", "contact_structure": "relaxed from COD 2106093", "contact_space_group": "C2/m", "spin": "none, so any magnetic order is left out", "terminating_element": null, "segregated_element": null, "method": "Periodic cells of alternating semiconductor and contact, each with two interfaces and its own orientation of the contact, which takes the strain. The learned potential PET-MAD chose each cell's endings and arrangement. Our DFT code then relaxed all but the semiconductor's middle in r²SCAN (PAW, 480 eV). A barrier joins r²SCAN's Fermi level to the bulk's HSE06 band edges through the electrostatic potential in that middle, with spin–orbit coupling in the valence edge. It is the named face's, and the interface energy is the mean of that face's and the opposite one's. The interface energy is against the bulk semiconductor and the strained contact, whose strain energy is the learned potential's, at the chemical potentials given, which are in the middle of any range that is left free, and against the pure element for any added atoms. That with no reservoir has each cell at the potentials that favour it least, of those that the two crystals allow. A relaxation has settled once its forces are under 0.12 eV/Å and the next step promises under 0.03 eV, or once they are under 0.35 eV/Å and two steps have gained under 0.03 eV.", "check_against_measurements": {"summary": "This method failed its comparison with measurements on such contacts. Against published electron barriers of 28 contacts on ZnO and β-Ga₂O₃, it was 0.57 eV off (root mean square), and 0.28 eV too low on average. The difference between two contacts was 0.75 eV off, which is worse than the 0.25 eV of predicting none, as it makes barriers vary with the metal far more than measured ones do. Compounds and interface energies are unchecked. That comparison came before the search was made to favour stoichiometric faces, and a rerun of most of its cases was still worse than predicting none. The calculated gaps of ZnO and β-Ga₂O₃ are only 2.50 and 4.19 eV, against a measured 3.35 (as quoted in Allen's thesis, University of Canterbury, 2008) and 4.88 (as quoted by Mock et al., Physical Review B 96, 245205, 2017), so hole barriers are probably too low. So these values are this method's, and aren't known to be a real contact's.", "properties": {}}, "notes": ["with one cell, the barrier is that of the arrangement found, and another search could give a different one", "on this polar face the barrier is rough, as the potential's slope in the semiconductor's middle is followed in a straight line to the face", "every interface is clean and at 0 K; the search lets the outer 3 to 4 Å of each crystal mix, which for a reactive metal can take up most or all of the contact, as that may be only 11 Å thick", "the search is short and can miss the lowest arrangement, and the barriers have no image lowering or band bending", "the k-mesh is shifted to leave out the zone's centre, so states at a band's very edge aren't sampled; a negative barrier means that the Fermi level lies in the band, and its size is rough", "VASP supplied the band edges' small steps from the k-mesh to the true extrema, and the spin–orbit shift", "in choosing the cells, any more or less O than a stoichiometric face has was priced at whichever end of the semiconductor's range of chemical potentials favours it least", "the search could add or remove outer atoms, so the element that meets the contact needn't be the one that usually ends this face"], "caution": "Some of these results are doubtful; see the notes after them.", "electron_barrier_eV": 0.1, "hole_barrier_eV": 2.4, "hse06_band_gap_eV": 2.5, "interface_energy_J_per_m2": 1.03, "interface_energy_with_no_reservoir_J_per_m2": 1.13, "values_are": "means over the cells", "cells_without_a_result": 0, "barrier_standard_error_eV": 0.27, "barrier_standard_error_is": "from the 0.27 eV by which such a contact's cells usually scatter", "chemical_potentials_against_the_elements_eV": {"Zn": -1.64, "O": -1.64, "Ni": -0.29, "Sn": -0.21}, "cells": [{"contact_face": "(001)", "contact_strains_percent": [2.5, -4.2], "area_angstrom2": 72.7, "formula": "Ni24O72Sn36Zn72", "electron_barrier_eV": 0.1, "hole_barrier_eV": 2.4, "interface_energy_J_per_m2": 1.03, "rough_electron_barrier_at_the_opposite_face_eV": -0.04, "k_mesh": [4, 2, 1], "largest_force_eV_per_angstrom": 0.038, "relaxation_settled": true, "thickest_mixed_layer_angstrom": 0.0, "contact_atoms": 60, "contact_atoms_over_3.6_angstrom_from_the_semiconductors": 45, "structure_from_the_learned_potential": {"lattice_angstrom": [[-3.239, 5.61, 0.0], [-8.097, -8.415, 0.0], [2.374, -1.374, 39.147]], "species": ["Sn", "Sn", "Sn", "Ni", "Ni", "Ni", "Sn", "Sn", "Sn", "Sn", "Sn", "Sn", "Zn", "Zn", "Zn", "Zn", "Zn", "O", "O", "Zn", "O", "Zn", "O", "O", "O", "Zn", "O", "O", "Zn", "Zn", "Zn", "Zn", "Zn", "Zn", "Zn", "O", "O", "Zn", "O", "O", "O", "O", "O", "O", "Zn", "Zn", "Zn", "Zn", "Zn", "Zn", "Zn", "Zn", "O", "O", "O", "O", "O", "O", "O", "O", "Zn", "Zn", "Zn", "Zn", "Zn", "Zn", "Zn", "Zn", "O", "O", "O", "O", "O", "O", "O", "O", "Zn", "Zn", "Zn", "Zn", "Zn", "Zn", "Zn", "Zn", "O", "O", "O", "O", "O", "O", "O", "O", "Zn", "Zn", "Zn", "Zn", "Zn", "Zn", "Zn", "Zn", "O", "O", "O", "O", "O", "O", "O", "O", "Zn", "Zn", "Zn", "Zn", "Zn", "Zn", "Zn", "Zn", "O", "O", "O", "O", "O", "O", "O", "O", "Zn", "Zn", "Zn", "Zn", "Zn", "Zn", "Zn", "Zn", "O", "O", "O", "O", "O", "O", "O", "O", "Zn", "Zn", "Zn", "Zn", "Zn", "Zn", "Zn", "Zn", "O", "O", "O", "O", "O", "O", "O", "O", "Ni", "Ni", "Ni", "Sn", "Sn", "Sn", "Sn", "Sn", "Sn", "Ni", "Ni", "Ni", "Sn", "Sn", "Sn", "Sn", "Sn", "Sn", "Ni", "Ni", "Ni", "Ni", "Ni", "Ni", "Sn", "Sn", "Sn", "Sn", "Sn", "Sn", "Ni", "Ni", "Ni", "Sn", "Sn", "Sn", "Sn", "Sn", "Sn", "Ni", "Ni", "Ni", "Ni", "Ni", "Ni", "Sn", "Sn", "Sn"], "cartesian_positions_angstrom": [[-9.211, -3.827, -15.448], [-5.437, -2.893, -15.395], [-4.891, 3.674, -15.381], [-8.177, 0.335, -14.785], [-8.715, -6.202, -14.795], [-4.407, 1.305, -14.704], [-3.938, -0.87, -13.461], [-3.326, 5.66, -13.571], [-7.708, -1.828, -13.521], [-6.932, -5.288, -13.278], [-2.586, 2.237, -13.214], [-6.449, 1.293, -13.198], [-8.097, -2.752, -10.865], [-3.229, 5.622, -10.818], [-1.66, 2.812, -10.724], [-6.465, 0.016, -10.773], [-6.531, -5.564, -10.7], [-8.179, -4.596, -10.125], [-9.717, -1.848, -10.154], [-3.192, -0.031, -10.834], [-3.209, -1.879, -10.089], [-4.822, -2.816, -10.632], [-6.449, -1.86, -10.157], [-1.609, 0.918, -10.124], [-3.254, 3.792, -10.071], [-4.825, 2.768, -10.469], [-4.871, -4.684, -10.089], [-4.796, 0.883, -10.096], [-8.119, -4.643, -8.121], [-9.718, -1.86, -8.145], [-6.486, -1.866, -8.133], [-1.61, 0.935, -8.122], [-3.224, 3.77, -8.064], [-4.861, -4.681, -8.083], [-4.837, 0.902, -8.078], [-4.865, -2.799, -7.528], [-4.847, 2.791, -7.531], [-3.235, -1.861, -8.064], [-3.214, -0.001, -7.494], [-6.501, -5.597, -7.538], [-8.101, -2.779, -7.524], [-9.714, -5.611, -7.517], [-11.325, -2.78, -7.503], [-6.475, -0.003, -7.518], [-8.1, -2.797, -5.525], [-6.48, -0.002, -5.514], [-4.854, 2.801, -5.518], [-6.486, -5.606, -5.533], [-4.864, -2.805, -5.52], [-3.23, 0.001, -5.496], [-9.712, -5.608, -5.518], [0.006, 0.01, -5.51], [-9.713, -1.859, -4.916], [-4.862, -4.675, -4.926], [-3.238, -1.876, -4.924], [-8.097, -4.665, -4.921], [-6.477, -1.869, -4.918], [-4.859, 0.933, -4.92], [-3.239, 3.744, -4.923], [-1.615, 0.942, -4.912], [-9.716, -1.87, -2.929], [-4.858, -4.675, -2.929], [-3.239, -1.87, -2.929], [-8.097, -4.675, -2.929], [-6.478, -1.87, -2.929], [-4.858, 0.935, -2.929], [-3.239, 3.74, -2.929], [-1.619, 0.935, -2.929], [-8.097, -2.805, -2.296], [-6.478, 0.0, -2.296], [-4.858, 2.805, -2.296], [-6.478, -5.61, -2.296], [-4.858, -2.805, -2.296], [-3.239, 0.0, -2.296], [-9.716, -5.61, -2.296], [0.0, 0.0, -2.296], [-8.097, -2.805, -0.316], [-6.478, 0.0, -0.316], [-4.858, 2.805, -0.316], [-6.478, -5.61, -0.316], [-4.858, -2.805, -0.316], [-3.239, 0.0, -0.316], [-9.716, -5.61, -0.316], [0.0, 0.0, -0.316], [-9.716, -1.87, 0.316], [-4.858, -4.675, 0.316], [-3.239, -1.87, 0.316], [-8.097, -4.675, 0.316], [-6.478, -1.87, 0.316], [-4.858, 0.935, 0.316], [-3.239, 3.74, 0.316], [-1.619, 0.935, 0.316], [-9.716, -1.87, 2.296], [-4.858, -4.675, 2.296], [-3.239, -1.87, 2.296], [-8.097, -4.675, 2.296], [-6.478, -1.87, 2.296], [-4.858, 0.935, 2.296], [-3.239, 3.74, 2.296], [-1.619, 0.935, 2.296], [-8.097, -2.805, 2.929], [-6.478, 0.0, 2.929], [-4.858, 2.805, 2.929], [-6.478, -5.61, 2.929], [-4.858, -2.805, 2.929], [-3.239, 0.0, 2.929], [-9.716, -5.61, 2.929], [0.0, 0.0, 2.929], [-8.092, -2.81, 4.897], [-6.484, -0.01, 4.9], [-4.863, 2.801, 4.891], [-6.482, -5.619, 4.904], [-4.876, -2.81, 4.897], [-3.243, -0.004, 4.894], [-9.709, -5.609, 4.894], [0.014, 0.005, 4.895], [-9.702, -1.876, 5.568], [-4.864, -4.679, 5.546], [-3.25, -1.878, 5.524], [-8.095, -4.674, 5.563], [-6.486, -1.874, 5.578], [-4.865, 0.932, 5.532], [-3.238, 3.74, 5.517], [-1.616, 0.932, 5.519], [-3.266, -1.897, 7.479], [-3.238, 3.747, 7.468], [-1.613, 0.921, 7.474], [-4.867, 0.94, 7.492], [-4.868, -4.678, 7.507], [-8.101, -4.667, 7.528], [-9.667, -1.895, 7.536], [-6.502, -1.881, 7.548], [-3.245, -0.016, 8.094], [-4.857, 2.82, 8.119], [-1.635, 2.791, 8.129], [-11.324, -2.802, 8.126], [-6.482, -5.62, 8.16], [-6.481, 0.01, 8.164], [-4.872, -2.818, 8.176], [-8.08, -2.834, 8.29], [-3.227, -0.079, 10.037], [-1.734, 2.743, 10.07], [-4.823, 2.91, 10.071], [-6.535, -5.646, 10.103], [-6.452, 0.047, 10.116], [-11.312, -2.769, 10.079], [-4.908, -2.805, 10.14], [-8.052, -2.85, 10.302], [-4.782, 1.022, 10.674], [-1.653, 0.856, 10.724], [-3.253, -1.928, 10.748], [-3.221, 3.797, 10.796], [-4.912, -4.692, 10.783], [-9.695, -1.877, 10.79], [-6.419, -1.779, 10.842], [-8.192, -4.832, 10.867], [-1.884, 0.388, 12.698], [-5.96, -1.051, 12.73], [-9.685, -1.765, 12.761], [-4.355, 1.078, 12.776], [-8.522, -5.881, 12.802], [-8.097, 0.358, 12.85], [-3.44, -1.868, 12.991], [-3.092, 4.501, 12.982], [-7.473, -2.886, 13.543], [-6.318, 1.503, 14.215], [-2.574, 2.404, 14.214], [-6.812, -5.113, 14.413], [-1.996, 0.032, 15.222], [-5.766, -0.899, 15.26], [-9.689, -1.885, 15.327], [-8.896, -5.062, 15.949], [-4.537, 2.433, 15.885], [-5.015, -4.076, 15.952], [-3.058, 4.555, 16.161], [-3.548, -1.904, 16.129], [-7.361, -2.879, 16.158], [-9.357, -2.933, 17.757], [-1.79, -1.049, 17.748], [-5.549, -1.99, 17.734], [-8.407, -7.286, 17.869], [-4.064, 0.22, 17.83], [-7.84, -0.738, 17.835], [-2.794, 3.458, 18.541], [-3.294, -3.076, 18.52], [-7.09, -4.015, 18.522], [-2.3, 1.177, 19.482], [-6.044, 0.246, 19.466], [-6.601, -6.302, 19.463], [-9.353, -3.007, 20.382], [-1.799, -1.132, 20.392], [-5.552, -2.069, 20.372], [-8.605, -6.232, 21.08], [-4.28, 1.245, 21.1], [-8.045, 0.316, 21.063], [-2.798, 3.414, 21.19], [-3.312, -3.123, 21.189], [-7.092, -4.071, 21.161], [-9.08, -4.176, 22.86], [-4.752, 3.289, 22.946], [-5.285, -3.261, 22.891], [-3.289, 5.472, 22.873], [-3.783, -1.066, 22.881], [-7.572, -2.013, 22.826]]}, "structure_relaxed_in_r2scan": {"lattice_angstrom": [[-3.239, 5.61, 0.0], [-8.097, -8.415, 0.0], [2.395, -1.373, 39.14]], "species": ["Sn", "Sn", "Sn", "Ni", "Ni", "Ni", "Sn", "Sn", "Sn", "Sn", "Sn", "Sn", "Zn", "Zn", "Zn", "Zn", "Zn", "O", "O", "Zn", "O", "Zn", "O", "O", "O", "Zn", "O", "O", "Zn", "Zn", "Zn", "Zn", "Zn", "Zn", "Zn", "O", "O", "Zn", "O", "O", "O", "O", "O", "O", "Zn", "Zn", "Zn", "Zn", "Zn", "Zn", "Zn", "Zn", "O", "O", "O", "O", "O", "O", "O", "O", "Zn", "Zn", "Zn", "Zn", "Zn", "Zn", "Zn", "Zn", "O", "O", "O", "O", "O", "O", "O", "O", "Zn", "Zn", "Zn", "Zn", "Zn", "Zn", "Zn", "Zn", "O", "O", "O", "O", "O", "O", "O", "O", "Zn", "Zn", "Zn", "Zn", "Zn", "Zn", "Zn", "Zn", "O", "O", "O", "O", "O", "O", "O", "O", "Zn", "Zn", "Zn", "Zn", "Zn", "Zn", "Zn", "Zn", "O", "O", "O", "O", "O", "O", "O", "O", "Zn", "Zn", "Zn", "Zn", "Zn", "Zn", "Zn", "Zn", "O", "O", "O", "O", "O", "O", "O", "O", "Zn", "Zn", "Zn", "Zn", "Zn", "Zn", "Zn", "Zn", "O", "O", "O", "O", "O", "O", "O", "O", "Ni", "Ni", "Ni", "Sn", "Sn", "Sn", "Sn", "Sn", "Sn", "Ni", "Ni", "Ni", "Sn", "Sn", "Sn", "Sn", "Sn", "Sn", "Ni", "Ni", "Ni", "Ni", "Ni", "Ni", "Sn", "Sn", "Sn", "Sn", "Sn", "Sn", "Ni", "Ni", "Ni", "Sn", "Sn", "Sn", "Sn", "Sn", "Sn", "Ni", "Ni", "Ni", "Ni", "Ni", "Ni", "Sn", "Sn", "Sn"], "cartesian_positions_angstrom": [[-9.24, -3.824, -15.434], [-5.466, -2.901, -15.377], [-4.924, 3.676, -15.374], [-8.196, 0.324, -14.792], [-8.748, -6.202, -14.794], [-4.448, 1.306, -14.71], [-3.892, -0.882, -13.498], [-3.327, 5.649, -13.601], [-7.708, -1.86, -13.559], [-6.957, -5.244, -13.283], [-2.634, 2.303, -13.219], [-6.485, 1.354, -13.18], [-8.084, -2.758, -10.875], [-3.219, 5.618, -10.846], [-1.672, 2.801, -10.751], [-6.469, 0.024, -10.796], [-6.536, -5.566, -10.731], [-8.196, -4.6, -10.121], [-9.707, -1.857, -10.155], [-3.189, -0.032, -10.853], [-3.198, -1.882, -10.097], [-4.801, -2.836, -10.69], [-6.43, -1.866, -10.175], [-1.597, 0.906, -10.123], [-3.264, 3.793, -10.071], [-4.822, 2.748, -10.539], [-4.881, -4.691, -10.07], [-4.788, 0.873, -10.083], [-8.121, -4.645, -8.146], [-9.716, -1.863, -8.172], [-6.479, -1.869, -8.173], [-1.606, 0.929, -8.147], [-3.227, 3.766, -8.092], [-4.863, -4.683, -8.099], [-4.834, 0.899, -8.099], [-4.862, -2.798, -7.514], [-4.848, 2.788, -7.513], [-3.231, -1.864, -8.098], [-3.209, -0.007, -7.479], [-6.506, -5.603, -7.522], [-8.095, -2.778, -7.516], [-9.717, -5.616, -7.506], [-11.32, -2.784, -7.49], [-6.474, -0.011, -7.506], [-8.098, -2.796, -5.539], [-6.48, -0.005, -5.526], [-4.855, 2.8, -5.528], [-6.488, -5.608, -5.542], [-4.864, -2.804, -5.532], [-3.229, -0.002, -5.508], [-9.713, -5.609, -5.53], [0.007, 0.009, -5.52], [-9.711, -1.861, -4.901], [-4.863, -4.676, -4.91], [-3.237, -1.878, -4.905], [-8.099, -4.665, -4.906], [-6.477, -1.871, -4.901], [-4.858, 0.931, -4.904], [-3.239, 3.742, -4.906], [-1.614, 0.94, -4.897], [-9.716, -1.87, -2.929], [-4.858, -4.675, -2.929], [-3.239, -1.87, -2.929], [-8.097, -4.675, -2.929], [-6.478, -1.87, -2.929], [-4.858, 0.935, -2.929], [-3.239, 3.74, -2.929], [-1.619, 0.935, -2.929], [-8.097, -2.805, -2.296], [-6.478, 0.0, -2.296], [-4.858, 2.805, -2.296], [-6.478, -5.61, -2.296], [-4.858, -2.805, -2.296], [-3.239, 0.0, -2.296], [-9.716, -5.61, -2.296], [0.0, 0.0, -2.296], [-8.097, -2.805, -0.316], [-6.478, 0.0, -0.316], [-4.858, 2.805, -0.316], [-6.478, -5.61, -0.316], [-4.858, -2.805, -0.316], [-3.239, 0.0, -0.316], [-9.716, -5.61, -0.316], [0.0, 0.0, -0.316], [-9.716, -1.87, 0.316], [-4.858, -4.675, 0.316], [-3.239, -1.87, 0.316], [-8.097, -4.675, 0.316], [-6.478, -1.87, 0.316], [-4.858, 0.935, 0.316], [-3.239, 3.74, 0.316], [-1.619, 0.935, 0.316], [-9.716, -1.87, 2.296], [-4.858, -4.675, 2.296], [-3.239, -1.87, 2.296], [-8.097, -4.675, 2.296], [-6.478, -1.87, 2.296], [-4.858, 0.935, 2.296], [-3.239, 3.74, 2.296], [-1.619, 0.935, 2.296], [-8.097, -2.805, 2.929], [-6.478, 0.0, 2.929], [-4.858, 2.805, 2.929], [-6.478, -5.61, 2.929], [-4.858, -2.805, 2.929], [-3.239, 0.0, 2.929], [-9.716, -5.61, 2.929], [0.0, 0.0, 2.929], [-8.092, -2.806, 4.908], [-6.485, -0.009, 4.913], [-4.866, 2.804, 4.903], [-6.483, -5.617, 4.915], [-4.879, -2.806, 4.91], [-3.245, -0.002, 4.906], [-9.712, -5.607, 4.906], [0.012, 0.009, 4.907], [-9.702, -1.873, 5.559], [-4.864, -4.676, 5.536], [-3.252, -1.876, 5.518], [-8.096, -4.67, 5.551], [-6.488, -1.871, 5.575], [-4.866, 0.934, 5.524], [-3.24, 3.743, 5.505], [-1.618, 0.934, 5.51], [-3.27, -1.892, 7.494], [-3.243, 3.756, 7.475], [-1.618, 0.925, 7.484], [-4.865, 0.949, 7.502], [-4.868, -4.671, 7.513], [-8.103, -4.662, 7.534], [-9.67, -1.89, 7.547], [-6.503, -1.874, 7.57], [-3.248, -0.012, 8.084], [-4.86, 2.827, 8.102], [-1.638, 2.798, 8.1], [-11.327, -2.795, 8.109], [-6.483, -5.614, 8.141], [-6.482, 0.02, 8.152], [-4.875, -2.816, 8.164], [-8.086, -2.831, 8.277], [-3.233, -0.066, 10.048], [-1.743, 2.762, 10.057], [-4.83, 2.922, 10.076], [-6.536, -5.631, 10.099], [-6.452, 0.063, 10.121], [-11.328, -2.767, 10.085], [-4.906, -2.8, 10.156], [-8.068, -2.85, 10.318], [-4.786, 1.034, 10.661], [-1.654, 0.89, 10.688], [-3.258, -1.914, 10.71], [-3.226, 3.805, 10.754], [-4.914, -4.69, 10.779], [-9.708, -1.864, 10.753], [-6.441, -1.78, 10.778], [-8.194, -4.833, 10.843], [-1.892, 0.405, 12.697], [-5.943, -1.053, 12.702], [-9.704, -1.734, 12.731], [-4.358, 1.077, 12.785], [-8.538, -5.842, 12.813], [-8.087, 0.358, 12.858], [-3.444, -1.869, 13.02], [-3.11, 4.512, 13.034], [-7.473, -2.893, 13.523], [-6.32, 1.509, 14.237], [-2.571, 2.398, 14.232], [-6.796, -5.128, 14.427], [-1.996, 0.038, 15.215], [-5.753, -0.918, 15.221], [-9.672, -1.903, 15.294], [-8.878, -5.071, 15.967], [-4.527, 2.423, 15.904], [-5.009, -4.088, 15.975], [-3.045, 4.523, 16.095], [-3.538, -1.936, 16.083], [-7.346, -2.902, 16.138], [-9.364, -2.89, 17.73], [-1.791, -1.0, 17.718], [-5.547, -1.946, 17.708], [-8.4, -7.272, 17.867], [-4.07, 0.23, 17.831], [-7.84, -0.717, 17.831], [-2.793, 3.465, 18.522], [-3.284, -3.065, 18.508], [-7.088, -4.012, 18.514], [-2.296, 1.171, 19.487], [-6.044, 0.24, 19.476], [-6.601, -6.313, 19.468], [-9.354, -3.02, 20.366], [-1.791, -1.139, 20.371], [-5.551, -2.082, 20.359], [-8.599, -6.256, 21.105], [-4.272, 1.212, 21.121], [-8.044, 0.294, 21.083], [-2.795, 3.388, 21.159], [-3.306, -3.145, 21.158], [-7.095, -4.093, 21.14], [-9.092, -4.187, 22.834], [-4.762, 3.269, 22.895], [-5.282, -3.272, 22.856], [-3.305, 5.448, 22.886], [-3.788, -1.093, 22.884], [-7.581, -2.037, 22.836]]}}], "notes_on_the_results": {"notes": ["at electron barriers under 0.37 eV the Fermi level is inside r²SCAN's own conduction band, whose electrons may hold the barrier up", "the search could add or remove atoms at the chemical potentials given, as if from a reservoir, and the interface energy includes what that gained; had the two crystals been their only source, with pure elements left over, the same cells would give 1.13 J/m², or less if those elements reacted in turn"]}, "run_times": ["structure search with the learned potential PET-MAD (204 atoms): 936 s on 16 vCPUs (AMD EPYC).", "r²SCAN relaxation in our DFT code (204 atoms): 205 s on 16 vCPUs (Intel Xeon).", "r²SCAN single point in our DFT code (204 atoms): 992 s on 16 vCPUs (AMD EPYC)."]}